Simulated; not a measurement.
{"formula": "La2ThRe2N6", "space_group": "I4/mmm", "property": "plasma frequency and Fermi velocity", "method": {"name": "r²SCAN", "program": "The DFT code and BoltzTraP2 26.3.1", "known_error": "In our tests on 28 metals, its plasma frequencies missed the measured ones by 13% in the median and were mostly too high, most of all in the magnets Fe and FeSn, at 1.7 and 2.6 times the measured."}, "notes": ["BoltzTraP2 interpolated the bands from 157 irreducible k-points. The sums over the Fermi surface are at 300 K, without spin–orbit coupling. The plasma frequency is Drude's, unscreened. All electrons are taken to have one mean free path λ, which isn't calculated. Correlations that make electrons heavier are left out."], "structure": {"cell": {"a": 3.937, "c": 19.857}, "sites": [["La", "4e", 0, 0, 0.1861], ["Th", "2a", 0, 0, 0], ["Re", "4e", 0, 0, 0.4123], ["N", "4e", 0, 0, 0.3046], ["N", "8g", 0, 0.5, 0.0839]], "relaxed_in": "r²SCAN", "starting_structure": "a calculated one, made by putting other elements into a structure from the Materials Project or the Crystallography Open Database and relaxing it with the learned potential PET-OMat"}, "values": {"plasma_frequency_eV": 4.65, "rms_fermi_velocity_1e5_m_per_s": 7.01, "resistivity_times_mean_free_path_1e-16_ohm_m2": 16.3, "lowest_plasma_frequency_eV": 1.12, "highest_plasma_frequency_eV": 5.64, "resistivity_times_mean_free_path_along_best_axis_1e-16_ohm_m2": 11.1, "resistivity_times_mean_free_path_along_worst_axis_1e-16_ohm_m2": 275}, "ground_state": {"method": "r²SCAN", "program": "dft", "energy_above_hull_meV_per_atom": 46, "magnetic_order": "none"}, "notes_on_the_results": {"notes": ["The plasma frequency is 5.64 eV in the ab plane and 1.12 along c, with a root mean square of 4.65. On their own k-mesh, these sums have 0.24 states per eV and atom at the Fermi level.", "The resistivity times λ is 11.1 × 10⁻¹⁶ Ω m² in the ab plane and 275 along c, with a harmonic mean of 16.3."]}, "run_times": {"this_property": ["r²SCAN single point with band energies (11 atoms, 288 k-points, bands at 65 k-points): 18 s on 4 vCPUs (Intel Xeon).", "r²SCAN single point with band energies, 2 runs (11 atoms, 288 k-points): 11 s (bands at 157 k-points) and 19 s (bands at 320 k-points) on 16 vCPUs (Intel Xeon).", "BoltzTraP2, band interpolation and Boltzmann transport, 2 runs (11 atoms, 7 bands): 6 s (65 irreducible k-points) and 6 s (157 irreducible k-points) on 4 vCPUs (AMD EPYC).", "Together these used 10 vCPU-minutes."]}}